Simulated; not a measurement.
{"formula": "Ag3AsSe3", "space_group": "R3c", "property": "surface energy and band edges", "of": {"face": "(1 1 -2 3)", "terminations": ["Ag (out of AgSe), with As (out of AgAs) at 0.19 Å, AgSe at 0.41 Å and Ag at 0.99 Å beneath it as cut", "AgSe, with Ag at 0.16 Å, Ag (out of AgAs) at 0.50 Å, Se (out of AgSe) at 0.76 Å and Se at 1.26 Å beneath it as cut"]}, "method": {"name": "r²SCAN on a slab", "program": "dft"}, "notes": ["The cut isn't flat, but goes round some atoms.", "The cut breaks 6.3 Ag–Se (2.56 to 2.84 Å) bonds per nm², besides 4.7 Ag–Ag (3.24 Å) and 4.7 Ag–Se (3.43 Å) contacts, for the two new faces together.", "The slab's two sides differ, so its energy and stress are their means, and any pair of numbers is in the order of the terminations.", "The slab is bare and stoichiometric. A learned potential (PET-OMat) chose its cut.", "The remaining notes are on the crystal's structure and ground state.", "A real form can lie above another if it is made at high pressure or temperature. DFT can also misrank two forms, as r²SCAN puts rutile above anatase, and hcp Co above bcc.", "r²SCAN puts Cu's and Ag's filled d levels too high, so such a compound's gap is typically 0.6 to 1.1 eV too narrow, and can close."], "caution": "Some of these results are doubtful; see the notes after them.", "values": {"mean_surface_energy_J_per_m2": null, "ionisation_energy_eV": null, "electron_affinity_eV": null}, "structure": {"cell": {"a": 11.389, "c": 8.957}, "sites": [["Ag", "18b", 0.0306, 0.4071, 0], ["As", "6a", 0, 0, 0.1219], ["Se", "18b", 0.2132, 0.4517, 0.6569]], "relaxed_in": "r²SCAN", "starting_structure": "a measured one from the Crystallography Open Database", "slab": {"atoms": 84, "thickness_A": 15.9, "surface_cell": {"a": 7.22, "b": 17.65, "gamma": 84.3}}}, "ground_state": {"method": "r²SCAN", "program": "dft", "energy_above_hull_meV_per_atom": 18, "magnetic_order": "none"}, "notes_on_the_results": {"notes": ["As cut, the slab has an electric field inside, from a polar cut or from charge that passes between its sides, and it wasn't relaxed. Another termination of this face needn't have one. Such a field tilts a slab's levels, and makes its energy depend on its thickness. So its figures are unreliable, and none is given as a value.", "The remaining notes are on the crystal's structure and ground state.", "The crystal lies 18 meV per atom above another structure of this formula, in space group Pnma."], "on_the_method": {"known_error": "None applies, since it gives no value."}}, "run_times": {"this_property": ["The learned potential PET-OMat, first guess at the structure, which DFT may not use (14 atoms): 10 s on 4 vCPUs (AMD EPYC).", "The learned potential PET-OMat, screening and relaxations of candidate slabs, 5 runs (at most 128 atoms): from 1.9 min (1 face) to 11 min (12 faces) on 16 vCPUs, summing to 21 min.", "r²SCAN single point, 8 runs (cell with vacuum): from 24 s (28 atoms, 16 k-points) to 88 s (84 atoms, 6 k-points) on 16 vCPUs (Intel Xeon), summing to 7.4 min.", "r²SCAN single point, 7 runs: from 25 s (14 atoms, 36 k-points) to 82 s (14 atoms, 96 k-points) on 4 vCPUs (Intel Xeon), summing to 5.5 min.", "r²SCAN single point, 2 runs (14 atoms): 11 s (36 k-points) and 39 s (45 k-points) on 4 vCPUs.", "r²SCAN relaxation in a fixed cell, 4 runs (cell with vacuum): from 25 s (28 atoms, 6 k-points, 6 steps) to 4.3 min (42 atoms, 12 k-points, 12 steps) on 16 vCPUs (Intel Xeon), summing to 6.1 min.", "r²SCAN single point with band energies, 2 runs (42 atoms, bands at 20 k-points, cell with vacuum): 92 s (9 k-points) and 1.8 min (16 k-points) on 16 vCPUs (Intel Xeon).", "r²SCAN single point with band energies, 2 runs (14 atoms, bands at 1 k-point): 15 s (3×3×3 k-mesh) and 22 s (54 k-points) on 4 vCPUs (Intel Xeon).", "HSE06 single point with band energies (14 atoms, 54 k-points, bands at 4 k-points): 86 s on 16 vCPUs (AMD EPYC).", "HSE06 single point, 2 runs (28 atoms, cell with vacuum): 53 s (4 k-points) and 2.0 min (6 k-points) on 16 vCPUs (Intel Xeon).", "Together these used 12 vCPU-hours.", "These runs were for 7 cuts of its faces together."]}}